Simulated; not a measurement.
{"formula": "SrGa2As2", "space_group": "P2/m", "property": "relaxed structure and formation energy", "method": {"name": "r²SCAN", "program": "dft", "known_error": "On compounds other than oxides and halides in our tests, it missed measured formation enthalpies by 0.06 eV per atom and volumes by 1.6% on average. Its competing phases and elements may have used any of our builds. Put on one zero, their energies agreed within 0.13 meV per atom in nine of ten, but about one magnetic run in fifty ended in another state."}, "notes": ["A learned potential took the relaxation's first steps, and DFT finished it. No distortion of lower symmetry was looked for, except any that an order of spins or orbitals brings, so the crystal may be unstable against one.", "The hull is built from a list of measured and predicted phases of these elements, in the same method. Most of those were relaxed by a learned potential and then loosely by DFT, which in a few left the potential's cell as it was.", "A label such as Sr1 counts that element's sites, in the structure's order."], "caution": "Some of these results are doubtful; see the notes after them.", "values": {"formation_energy_eV_per_atom": -0.789, "energy_above_hull_meV_per_atom": 0, "cohesive_energy_eV_per_atom": 3.43, "band_gap_eV": 0.59, "gap_is_direct": true, "least_direct_gap_eV": 0.59, "density_g_per_cm3": 5.13, "volume_Å3_per_atom": 24.38, "magnetic_order": "none", "dimensions_of_bonding": 3, "is_polar": false, "nearest_neighbours_Å": {"Ga–Ga": 2.41, "Ga–As": 2.5, "Sr–As": 3.08}, "neighbours": {"Sr1 and Sr2": "6 As at 3.08 to 3.14 Å [SrAs₆ octahedron, angles 80 to 100°]", "Sr3": "6 As (4 at 3.17 and 2 at 3.24 Å) [SrAs₆ octahedron, angles 75 to 101°]", "Ga1, Ga2, Ga3 and Ga4": "1 Ga at 2.41 to 2.48 Å and 3 As at 2.50 to 2.55 Å [GaAs₃, with angles of 101 to 111°]", "As1, As2 and As4": "3 Ga at 2.51 to 2.55 Å and 3 Sr at 3.08 to 3.24 Å", "As3": "3 Ga (1 at 2.50 and 2 at 2.53 Å) and 3 Sr (2 at 3.09 and 1 at 3.24 Å)"}, "shortest_distances_of_other_pairs_Å": {"Sr–Ga": 3.66}, "lowest_mixture_of_other_formulas": [{"formula": "Sr3Ga2As4", "space_group": "C2/c", "share_of_atoms": 0.514, "formation_energy_eV_per_atom": -1.056, "structure_is_from": "the Materials Project"}, {"formula": "GaAs", "space_group": "F-43m", "share_of_atoms": 0.343, "formation_energy_eV_per_atom": -0.454, "structure_is_from": "the Materials Project"}, {"formula": "SrGa4", "space_group": "I4/mmm", "share_of_atoms": 0.143, "formation_energy_eV_per_atom": -0.479, "structure_is_from": "the Materials Project"}], "energy_above_that_mixture_meV_per_atom": -21}, "measured": ["Measured: density 5.175 g/cm³ (monoclinic, 200 K, X-ray density)."], "structure": {"cell": {"a": 9.621, "b": 4.056, "c": 12.559, "beta": 95.84}, "sites": [["Sr", "1a", 0, 0, 0], ["Sr", "1g", 0.5, 0, 0.5], ["Sr", "2n", 0.2011, 0.5, 0.2758], ["Ga", "2m", 0.1077, 0, 0.5633], ["Ga", "2m", 0.4, 0, 0.0533], ["Ga", "2n", 0.196, 0.5, 0.8238], ["Ga", "2n", 0.3932, 0.5, 0.7198], ["As", "2m", 0.0522, 0, 0.7576], ["As", "2m", 0.4504, 0, 0.2536], ["As", "2n", 0.244, 0.5, 0.0236], ["As", "2n", 0.2594, 0.5, 0.5343]], "relaxed_in": "r²SCAN", "before_relaxation": {"source": "a calculated one from the Materials Project", "space_group": "P2/m", "cell": {"a": 9.622, "b": 4.061, "c": 12.568, "beta": 95.94}, "sites": [["Sr", "1a", 0, 0, 0], ["Sr", "1g", 0.5, 0, 0.5], ["Sr", "2n", 0.202, 0.5, 0.2754], ["Ga", "2m", 0.1075, 0, 0.5632], ["Ga", "2m", 0.4001, 0, 0.0532], ["Ga", "2n", 0.1954, 0.5, 0.8237], ["Ga", "2n", 0.3924, 0.5, 0.7198], ["As", "2m", 0.052, 0, 0.7572], ["As", "2m", 0.451, 0, 0.2535], ["As", "2n", 0.2443, 0.5, 0.0235], ["As", "2n", 0.259, 0.5, 0.534]]}}, "notes_on_the_results": {"notes": ["With a gap as narrow as this crystal's, r²SCAN can put the wrong valley lowest, as it does in Ge.", "Through their 6 As, Sr1 and Sr2 each share edges with 6 Sr and 6 Ga, and corners with 6 Ga. Through its 6 As, Sr3 shares edges with 6 Sr and 4 Ga, and corners with 10 Ga. Through its 3 As, Ga1 shares an edge with 1 Sr, and corners with 7 Sr and 6 Ga (Ga–As–Ga 97 to 106°). Through their 3 As, Ga2 to Ga4 each share edges with 3 Sr, and corners with 3 Sr and 6 Ga (Ga–As–Ga 97 to 107°).", "The formation energy is relative to fcc Sr (ferromagnetic in r²SCAN, unlike the real metal; the moments lower that metal by about 8 meV per Sr atom), α-Ga and black As (not its usual form).", "Another structure of this formula, one built by analogy with a form of CaGa₂As₂, in space group R-3m, lies 11 meV per atom above the crystal.", "The relaxed crystal is itself among the listed phases, one from the Materials Project, and the Materials Project or the COD lists a sample in its space group.", "No moments survive from a start with parallel spins.", "The band gap is direct, at the zone-boundary point k = (0.5, 0, −0.5). Here k is in the reciprocal axes of the conventional cell.", "At its size, the gap in r²SCAN is typically 20 to 40% too narrow, by our tests, and can be under half the real one."]}, "run_times": {"relaxation_and_ground_state": ["r²SCAN single point, 2 runs (20 atoms): 16 s (24 k-points, spin-polarised) and 56 s (84 k-points) on 4 vCPUs.", "r²SCAN relaxation (20 atoms, 24 k-points, 5 steps): 25 s on 4 vCPUs (Intel Xeon 6975P-C).", "r²SCAN single point with band energies, 2 runs (20 atoms, 48 k-points): 57 s (bands at 33 k-points) and 73 s (bands at 109 k-points) on 4 vCPUs (Intel Xeon).", "Together these used 15 vCPU-minutes."]}}